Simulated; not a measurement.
{"formula": "Ba2P", "space_group": "Pnnm", "property": "relaxed structure and formation energy", "method": {"name": "r²SCAN+rVV10", "program": "dft", "known_error": "On compounds with a large volume per atom in our tests, it missed measured formation enthalpies by 0.06 eV per atom and volumes by 1.7% on average. Its competing phases and elements may have used any of our builds. Put on one zero, their energies agreed within 0.13 meV per atom in nine of ten, but about one magnetic run in fifty ended in another state."}, "notes": ["A learned potential took the relaxation's first steps, and DFT finished it. No distortion of lower symmetry was looked for, except any that an order of spins or orbitals brings, so the crystal may be unstable against one.", "The formation energy is relative to bcc Ba and black P (measured enthalpies usually start from red P or else from white P, which lies higher)."], "caution": "Some of these results are doubtful; see the notes after them.", "structure": {"cell": {"a": 7.614, "b": 7.625, "c": 4.691}, "sites": [["Ba", "4g", 0.2817, 0.3179, 0], ["P", "2a", 0, 0, 0]], "relaxed_in": "r²SCAN+rVV10", "before_relaxation": {"source": "a calculated one from the Alexandria database", "space_group": "Pnnm", "cell": {"a": 7.663, "b": 7.712, "c": 4.734}, "sites": [["Ba", "4g", 0.2886, 0.3115, 0], ["P", "2a", 0, 0, 0]]}}, "values": {"formation_energy_eV_per_atom": -1.005, "energy_above_hull_meV_per_atom": 53, "cohesive_energy_eV_per_atom": 3.67, "band_gap_eV": 0.0, "states_at_fermi_level_per_eV_per_atom": 0.09, "unenhanced_sommerfeld_coefficient_mJ_per_K2_per_mol_of_atoms": 0.21, "density_g_per_cm3": 3.73, "volume_Å3_per_atom": 45.4, "magnetic_order": "antiferromagnetic", "kind_of_order_is_decided_in_this_method": true, "net_moment_μB_per_formula_unit": 0.0, "dimensions_of_bonding": 3, "is_polar": false, "nearest_neighbours_Å": {"Ba–P": 3.19}, "neighbours": {"Ba": "3 P (2 at 3.19 and 1 at 3.24 Å) [BaP₃, with angles of 95 and 132°]", "P": "6 Ba (4 at 3.19 and 2 at 3.24 Å) [PBa₆ octahedron, angles 85 to 95°]"}, "lowest_mixture_of_other_formulas": [{"formula": "Ba5P3", "space_group": "P6_3/mcm", "share_of_atoms": 0.889, "formation_energy_eV_per_atom": -1.191, "structure_is_by_analogy": true}, {"formula": "Ba", "share_of_atoms": 0.111}], "energy_above_that_mixture_meV_per_atom": 53}, "notes_on_the_results": {"notes": ["The hull is built from a list of measured and predicted phases of these elements, in the same method. Most of those were relaxed by a learned potential and then loosely by DFT, which in a few left the potential's cell as it was. Unlike the crystal, the competing phases and elements weren't searched for opposed orders of spins that no one atom holds, which could lower some of them.", "The states at the Fermi level are averaged over about 0.1 eV. Its bands overlap so little that this average may be what gives it most of them, so they and the Sommerfeld coefficient are only rough.", "Through its 3 P, Ba shares an edge with 1 Ba, and corners with 13 Ba (Ba–P–Ba 89 to 180°).", "Each spin is spread over several atoms or lies between them. The spin density's absolute value adds up to 0.71 μB per formula unit, and the moments within atomic spheres, without their signs, to 0.02. The state that counts as parallel spins has a net moment of 0.86 μB per formula unit. DFT often gives a metal weak moments that the real one lacks, so this one's may not be real.", "Any gap is under 0.05 eV, as the valence and conduction bands touch or nearly do.", "Its bands, in r²SCAN+rVV10, touch or overlap only slightly, and that functional can close a real gap.", "Another opposed order of its spins, which wasn't relaxed, may lie as low, and would have somewhat different moments and bands."]}, "run_times": {"relaxation_and_ground_state": ["The learned potential PET-MAD, first guess at the structure, which DFT may not use (6 atoms): 20 s on 4 vCPUs (AMD EPYC).", "r²SCAN+rVV10 single point, 7 runs (6 atoms): from 10 s (160 k-points, light settings) to 36 s (160 k-points, spin-polarised, light settings) on 4 vCPUs (Intel Xeon), summing to 2.3 min.", "r²SCAN+rVV10 single point, 4 runs (spin-polarised, light settings): from 11 s (6 atoms, 210 k-points) to 25 s (12 atoms, 105 k-points) on 16 vCPUs (Intel Xeon), summing to 67 s.", "r²SCAN+rVV10 relaxation, 5 runs (6 atoms): from 7 s (144 k-points, 5 steps) to 17 s (320 k-points, 4 steps) on 16 vCPUs (Intel Xeon), summing to 72 s.", "r²SCAN+rVV10 single point, 32 runs (spin-polarised): from 8 s (6 atoms, 54 k-points, light settings) to 2.0 min (6 atoms, 320 k-points) on 4 vCPUs (Intel Xeon), summing to 21 min.", "r²SCAN+rVV10 relaxation (6 atoms, 320 k-points, spin-polarised, 8 steps): 92 s on 16 vCPUs (Intel Xeon).", "r²SCAN+rVV10 single point with band energies, 3 runs (6 atoms, 320 k-points, spin-polarised): from 78 s (bands at 40 k-points) to 2.3 min (bands at 213 k-points) on 4 vCPUs (Intel Xeon), summing to 5.4 min.", "Together these used 2.9 vCPU-hours."]}}